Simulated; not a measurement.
{"material": "amorphous SiO₂/largely crystalline HfO₂ with an oxide layer of 50% Tb and 50% W", "family": "dipole layers between amorphous silica and largely crystalline hafnia", "design": {"dopant": "W", "codopant": "Tb", "share": 50}, "added_cations_1e14_per_cm2": {"Tb": 3.63, "W": 3.63}, "method": "Learned potentials made this structure. NEP89 quenched the two films, and PET-MAD relaxed them, and then, with every mass set to 25 u, melted the middle of the stack at 5000 K, held it at 3200 K for 4.5 ps, cooled it to 1400 K in 9 ps and then to 100 K, and relaxed it. r²SCAN in our DFT code at 500 eV (PAW, Γ point, dipole correction) then relaxed it for up to 12 steps, towards 0.12 eV/Å. Atoms tagged 0 stayed where the potentials put them, and those tagged 2 moved as one body. The undoped stacks' and crystalline oxides' values were calculated beforehand in our DFT code, with the same PAW files. A threshold shift is the vacuum step of a blank, which is the same stack with a layer of HfO₂, less this stack's. The learned potential is poor for open 4f shells, so it melted Y in place of Tb, and only the DFT relaxation tells the two apart. There Tb is trivalent, with its 4f electrons held in the core, so their levels are left out of the gap.", "check_against_measurements": "This method missed its check: for six elements, differences between mean shifts were 0.32 V off, where 0.25 was allowed and predicting no change gives 0.44. That supports a large change's direction, and not its size. The other quantities are unchecked. No measured shift was compared for Tb. No measured shift was compared for W.", "limits": "There is no silicon channel, gate metal or fixed charge, and the layer was put at the interface by hand. The potentials have no explicit long-range electrostatics. PET-MAD's energies favour large dipoles more than r²SCAN's do, so it probably exaggerates differences between layers. The slab's free faces can set its gap. The melt's height is fixed by an assumed volume for each oxide, which the added thickness mostly repeats.", "note": "This is one small glass. Its step scatters from glass to glass by 0.6 to 1.2 V, depending on the layer, so only the mean of many is a prediction. A state's shares are as our DFT code divides it among the atoms, and another division would give other shares.", "caution": "Some of these results are doubtful; see the notes after them.", "zero_of_the_shifts": "The blank only adds HfO₂ to HfO₂, which should shift nothing, yet its vacuum step lies 0.26 ± 0.05 V from that of the stack with no layer, for an unknown cause. So the zero of these shifts is unsure by about that much, and those from the blank were mostly more negative than the measured ones. This layer's mean shift is negative from the blank and positive from the stack with no layer, so the calculation doesn't show which way it moves a threshold.", "threshold_shift_of_all_cells_V": {"mean": -0.208, "standard_error": 0.063, "cells": 125, "mean_from_the_stack_with_no_layer": 0.048}, "r2SCAN": {"vacuum_step_hafnia_less_silica_eV": -2.201, "slab_gap_eV": 2.723, "highest_filled_state_shares": {"O": 0.94, "Si": 0.04, "Hf": 0.0, "Tb": 0.01, "W": 0.01}, "lowest_empty_state_shares": {"O": 0.41, "Si": 0.0, "Hf": 0.03, "Tb": 0.0, "W": 0.55}, "threshold_shift_V": 0.277, "largest_force_left_eV_per_angstrom": 0.644, "dopants": {"Tb": {"effective_coordination_number": 5.84, "oxygen_bond_angstrom": 2.317, "share_of_its_oxygens_on_Si": 0.14, "share_of_its_oxygens_on_Hf": 0.57}, "W": {"effective_coordination_number": 4.14, "oxygen_bond_angstrom": 1.802, "share_of_its_oxygens_on_Si": 0.12, "share_of_its_oxygens_on_Hf": 0.25}}, "Si_O_Si_bridges": 45, "oxygens_on_one_Si": 6, "O_O_bonds": 0}, "structure_from_the_learned_potentials": {"cell_angstrom": [10.5, 10.5, 30.0], "elements": "O O O O O Si O Si O O O O Si O Si O Si O Si O O O O Si O Si Si Si O Si O O O Si O Si Si O Si Si O O Si O O Si O Si O O O O O O O Si Si O O O O Si O O O O O O Si O O Si O O O O Hf O Hf Hf Hf Hf O O O O O O O Hf O O O O O O Hf O Hf Hf O O O O O O Hf O O O O Hf O Hf O O O Hf O Hf O O O O Hf O O O O O Hf Hf Hf O O Hf Hf O O Hf O Hf Hf Hf O O O O O Tb O W O O O O O O W W O W Tb O Tb O O O O Tb", "tags": "11101000101010011001111111101001000111111101001000110011101000000100001011211122222121222121112122121111212211212121222222112212221211111211211211111111111111111111111111", "positions_angstrom": [[4.133, 1.66, 10.534], [2.194, 7.979, 10.066], [6.458, 4.763, 11.158], [7.817, 4.798, 8.018], [0.532, 4.05, 11.972], [1.522, 1.25, 6.267], [5.402, 3.393, 7.761], [4.64, 0.647, 6.398], [5.676, 9.051, 12.34], [2.52, 8.545, 5.447], [4.15, 4.678, 9.824], [1.077, 5.396, 6.748], [4.46, 0.468, 9.481], [9.558, 6.74, 7.979], [8.636, 4.002, 6.862], [9.465, 0.929, 9.281], [1.205, 8.099, 14.223], [3.071, 0.876, 6.153], [10.462, 2.067, 8.62], [2.173, 6.818, 14.643], [1.554, 8.558, 12.697], [7.792, 6.659, 10.064], [5.969, 1.186, 12.153], [10.194, 5.259, 11.338], [10.06, 1.407, 11.732], [1.01, 8.192, 11.178], [6.396, 10.264, 11.488], [1.106, 8.886, 6.164], [8.837, 5.332, 12.217], [4.436, 5.568, 5.766], [0.708, 10.421, 5.704], [0.775, 2.762, 9.816], [4.964, 9.688, 5.765], [10.241, 6.297, 6.56], [1.336, 2.779, 5.661], [5.472, 7.494, 12.769], [4.844, 4.851, 11.294], [7.997, 10.207, 11.215], [4.47, 1.94, 12.151], [9.476, 0.208, 10.768], [4.555, 6.362, 11.944], [9.695, 4.953, 9.825], [2.011, 4.146, 6.294], [2.029, 1.944, 12.139], [1.316, 8.785, 7.791], [4.153, 4.334, 8.246], [3.927, 1.393, 13.624], [5.995, 3.208, 6.237], [0.04, 7.7, 5.782], [4.352, 5.691, 7.387], [0.385, 6.713, 11.375], [2.116, 3.748, 14.882], [7.597, 3.036, 6.131], [9.241, 5.176, 5.892], [3.048, 10.208, 9.314], [0.752, 2.522, 11.409], [7.517, 5.923, 11.52], [9.753, 3.099, 7.603], [6.984, 6.935, 12.633], [5.626, 4.54, 5.372], [3.855, 8.33, 7.686], [4.02, 8.399, 6.056], [4.667, 7.1, 5.32], [5.421, 1.825, 5.633], [1.115, 1.322, 7.812], [5.664, 10.073, 10.063], [2.792, 3.655, 7.647], [5.012, 0.698, 7.982], [2.661, 8.774, 8.708], [3.067, 4.83, 5.252], [4.449, 3.591, 12.24], [8.626, 5.834, 8.948], [1.358, 9.448, 15.132], [7.394, 3.125, 18.783], [2.236, 2.019, 24.747], [8.174, 3.554, 16.21], [5.467, 6.811, 19.508], [1.838, 7.951, 17.6], [7.485, 8.417, 24.32], [2.234, 5.831, 23.225], [0.485, 8.418, 24.322], [0.485, 3.167, 24.322], [7.486, 6.944, 22.932], [7.366, 0.459, 18.986], [0.484, 9.669, 22.738], [9.325, 0.375, 21.007], [0.486, 1.696, 22.932], [5.736, 7.272, 24.746], [0.486, 4.419, 22.739], [2.065, 9.845, 17.052], [9.233, 9.711, 24.693], [4.012, 5.364, 19.079], [2.205, 3.05, 20.415], [3.65, 7.889, 19.74], [9.234, 2.019, 24.746], [9.356, 3.127, 20.445], [3.986, 8.417, 24.323], [7.484, 1.694, 22.932], [5.765, 1.697, 19.055], [5.734, 5.831, 23.224], [7.442, 5.77, 19.127], [2.238, 10.405, 21.05], [5.743, 5.584, 21.115], [5.014, 7.544, 14.306], [2.235, 7.27, 24.748], [5.994, 8.514, 20.376], [5.734, 0.582, 23.221], [9.235, 7.27, 24.747], [5.722, 0.456, 21.102], [2.241, 5.584, 21.095], [3.983, 4.417, 22.741], [0.443, 9.644, 20.469], [7.484, 9.668, 22.736], [2.171, 6.608, 18.966], [3.983, 9.667, 22.739], [4.215, 0.357, 18.913], [2.232, 9.712, 24.696], [2.234, 0.582, 23.222], [0.485, 6.945, 22.933], [9.235, 0.582, 23.221], [5.735, 2.021, 24.747], [5.734, 4.463, 24.698], [0.077, 3.035, 17.512], [9.176, 5.61, 21.106], [7.485, 3.166, 24.322], [3.985, 1.695, 22.933], [0.441, 5.376, 19.1], [3.984, 6.943, 22.936], [7.483, 4.418, 22.739], [2.232, 4.462, 24.699], [7.508, 4.22, 20.506], [9.235, 5.831, 23.223], [7.495, 9.833, 20.635], [6.928, 1.69, 14.862], [5.541, 3.103, 20.495], [4.09, 9.725, 20.521], [3.811, 4.173, 20.695], [9.234, 4.46, 24.695], [0.731, 7.72, 20.038], [5.534, 8.265, 16.044], [5.735, 9.712, 24.695], [0.573, 4.142, 20.677], [9.424, 6.735, 19.439], [3.985, 3.166, 24.323], [5.719, 6.937, 17.502], [8.806, 10.332, 13.934], [9.031, 0.805, 16.628], [2.535, 1.109, 16.152], [0.645, 10.458, 18.644], [6.386, 4.525, 17.078], [9.36, 7.091, 17.39], [9.905, 3.544, 15.944], [6.26, 10.14, 16.113], [8.866, 8.531, 20.029], [3.937, 9.318, 16.466], [7.879, 8.487, 15.613], [10.187, 5.29, 15.563], [7.536, 5.91, 15.522], [7.908, 0.3, 15.331], [8.914, 6.994, 15.674], [5.259, 2.585, 17.321], [2.764, 5.247, 15.51], [4.696, 1.167, 15.713], [10.47, 9.386, 10.778], [9.307, 1.596, 18.734], [10.288, 2.418, 14.627], [4.513, 5.013, 15.667], [2.22, 5.356, 17.164], [10.154, 7.575, 14.381], [1.668, 1.286, 14.158]]}, "structure_after_r2SCAN": {"cell_angstrom": [10.5, 10.5, 30.0], "elements": "O O O O O Si O Si O O O O Si O Si O Si O Si O O O O Si O Si Si Si O Si O O O Si O Si Si O Si Si O O Si O O Si O Si O O O O O O O Si Si O O O O Si O O O O O O Si O O Si O O O O Hf O Hf Hf Hf Hf O O O O O O O Hf O O O O O O Hf O Hf Hf O O O O O O Hf O O O O Hf O Hf O O O Hf O Hf O O O O Hf O O O O O Hf Hf Hf O O Hf Hf O O Hf O Hf Hf Hf O O O O O Tb O W O O O O O O W W O W Tb O Tb O O O O Tb", "tags": "11101000101010011001111111101001000111111101001000110011101000000100001011211122222121222121112122121111212211212121222222112212221211111211211211111111111111111111111111", "positions_angstrom": [[4.096, 1.769, 10.378], [2.167, 7.958, 10.041], [6.444, 4.774, 11.193], [7.817, 4.798, 8.018], [0.608, 4.082, 11.945], [1.522, 1.25, 6.267], [5.402, 3.393, 7.761], [4.64, 0.647, 6.398], [5.753, 9.168, 12.422], [2.52, 8.545, 5.447], [4.155, 4.739, 9.811], [1.077, 5.396, 6.748], [4.461, 0.49, 9.467], [9.558, 6.74, 7.979], [8.636, 4.002, 6.862], [9.47, 0.972, 9.346], [1.418, 8.017, 14.126], [3.071, 0.876, 6.153], [10.462, 2.067, 8.62], [2.399, 6.733, 14.406], [1.656, 8.636, 12.629], [7.792, 6.651, 10.056], [5.854, 1.354, 12.03], [10.218, 5.273, 11.336], [10.272, 1.384, 11.762], [1.01, 8.206, 11.158], [6.375, 10.422, 11.519], [1.106, 8.886, 6.164], [8.846, 5.29, 12.203], [4.436, 5.568, 5.766], [0.708, 10.421, 5.704], [0.802, 2.789, 9.788], [4.964, 9.688, 5.765], [10.241, 6.297, 6.56], [1.336, 2.779, 5.661], [5.56, 7.57, 12.734], [4.83, 4.911, 11.287], [8.011, 10.394, 11.347], [4.256, 2.017, 12.032], [9.511, 0.254, 10.829], [4.614, 6.456, 11.91], [9.718, 4.974, 9.824], [2.011, 4.146, 6.294], [2.213, 2.018, 12.037], [1.316, 8.785, 7.791], [4.153, 4.334, 8.246], [3.91, 1.271, 13.495], [5.995, 3.208, 6.237], [0.04, 7.7, 5.782], [4.352, 5.691, 7.387], [0.378, 6.743, 11.425], [2.307, 3.741, 14.698], [7.597, 3.036, 6.131], [9.241, 5.176, 5.892], [3.065, 10.185, 9.351], [0.87, 2.573, 11.373], [7.533, 5.914, 11.506], [9.753, 3.099, 7.603], [7.066, 7.009, 12.563], [5.626, 4.54, 5.372], [3.855, 8.33, 7.686], [4.02, 8.399, 6.056], [4.667, 7.1, 5.32], [5.421, 1.825, 5.633], [1.115, 1.322, 7.812], [5.662, 10.114, 10.102], [2.792, 3.655, 7.647], [5.012, 0.698, 7.982], [2.661, 8.774, 8.708], [3.067, 4.83, 5.252], [4.35, 3.676, 12.215], [8.626, 5.834, 8.948], [1.62, 9.268, 15.135], [7.646, 2.947, 18.563], [2.534, 1.793, 24.547], [8.16, 3.345, 15.761], [5.761, 6.62, 19.358], [2.341, 7.913, 17.525], [7.784, 8.191, 24.12], [2.532, 5.604, 23.025], [0.784, 8.192, 24.123], [0.784, 2.94, 24.122], [7.784, 6.718, 22.732], [7.682, 0.288, 18.829], [0.783, 9.442, 22.538], [9.622, 0.195, 20.835], [0.784, 1.469, 22.733], [6.035, 7.046, 24.546], [0.784, 4.192, 22.54], [2.444, 9.824, 16.972], [9.532, 9.485, 24.494], [4.324, 5.149, 18.865], [2.457, 2.883, 20.168], [3.963, 7.634, 19.701], [9.533, 1.793, 24.546], [9.634, 2.968, 20.257], [4.284, 8.191, 24.124], [7.783, 1.468, 22.732], [6.038, 1.469, 18.766], [6.033, 5.604, 23.024], [7.732, 5.591, 18.925], [2.534, 10.211, 20.866], [6.045, 5.341, 20.923], [5.185, 7.515, 14.294], [2.533, 7.044, 24.549], [6.308, 8.333, 20.16], [6.033, 0.355, 23.022], [9.534, 7.044, 24.548], [6.0, 0.247, 20.905], [2.529, 5.383, 20.896], [4.282, 4.19, 22.541], [0.73, 9.456, 20.291], [7.783, 9.442, 22.537], [2.491, 6.451, 18.769], [4.282, 9.441, 22.539], [4.436, 0.118, 18.702], [2.531, 9.486, 24.497], [2.533, 0.356, 23.023], [0.784, 6.719, 22.733], [9.534, 0.356, 23.021], [6.033, 1.795, 24.547], [6.033, 4.236, 24.499], [0.09, 3.011, 17.323], [9.474, 5.43, 20.899], [7.783, 2.94, 24.123], [4.284, 1.468, 22.734], [0.724, 5.239, 18.876], [4.283, 6.717, 22.736], [7.781, 4.191, 22.539], [2.53, 4.235, 24.5], [7.781, 4.024, 20.278], [9.534, 5.605, 23.024], [7.791, 9.655, 20.448], [7.246, 1.046, 14.308], [5.77, 2.861, 20.222], [4.382, 9.515, 20.344], [4.087, 3.96, 20.477], [9.533, 4.234, 24.496], [1.018, 7.545, 19.818], [5.864, 8.244, 15.977], [6.034, 9.486, 24.496], [0.852, 4.004, 20.456], [9.705, 6.571, 19.247], [4.284, 2.94, 24.124], [5.925, 6.86, 17.375], [9.628, 10.122, 14.006], [9.209, 0.856, 16.432], [2.726, 1.022, 15.959], [0.909, 10.346, 18.501], [6.532, 4.386, 16.886], [9.556, 7.123, 17.202], [9.927, 3.373, 15.717], [6.67, 10.055, 16.282], [9.182, 8.349, 19.899], [4.264, 9.372, 16.186], [8.042, 8.386, 15.239], [10.184, 5.154, 15.394], [7.68, 5.862, 15.428], [8.332, -0.06, 15.152], [9.136, 6.843, 15.505], [5.513, 2.37, 17.067], [3.06, 5.177, 15.271], [4.979, 0.964, 15.426], [10.434, 9.381, 10.794], [9.6, 1.412, 18.597], [10.555, 2.347, 14.43], [4.801, 4.837, 15.454], [2.485, 5.325, 16.92], [10.382, 7.457, 14.256], [1.725, 0.914, 13.991]]}, "notes_on_the_results": {"known_limit": "Where our DFT code holds a lanthanide's 4f shell in the core, it uses pslibrary's PAW files with an added f projector. That projector was set by agreement with VASP, so a repeat in VASP isn't wholly independent. "}, "run_times": ["melt and quench of 2 cells with the learned potential PET-MAD, 64 runs (170 atoms): 2,822 to 5,839 s each on 4 vCPUs (AMD EPYC, Intel Xeon).", "r²SCAN relaxation in our DFT code, 128 runs (170 atoms): 163 to 1,241 s each on 16 vCPUs (AMD EPYC, Intel Xeon).", "HSE06 single point in our DFT code, 3 runs (170 atoms): 606 to 1,069 s each on 16 vCPUs (AMD EPYC, Intel Xeon)."]}